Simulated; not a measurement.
{"formula": "ScRh4CuGa2", "space_group": "P4/mmm", "property": "optical response and colour of a metal", "method": {"name": "r²SCAN", "program": "dft", "known_error": "In our tests on 21 metals, its reflectance near 633 nm missed the measured one by 4 percentage points in the median, but by 19 to 28 in copper, TiN and AuAl₂, and in an earlier test by 38 in VN."}, "notes": ["The spectrum is that of independent particles, without local fields or spin–orbit coupling. The free electrons' damping isn't calculated, but taken as 0.1 eV. The transitions between bands are smeared by 0.1 eV, and their lifetimes, which would smooth peaks and dips, are left out.", "A reflectance is a flat surface's at normal incidence, and the colour is that of its mirror reflection in daylight. They and ε are means over polarisations. The film is free-standing and has that mean ε, and the sunlight is AM1.5G. The sphere is far smaller than the wavelength, and a value for a range is a mean over photon energy. The dip is the lowest clear local minimum from 390 to 750 nm, and its place is only rough.", "The lowest plasmon is taken as the first energy at which ε₁ rises through zero with an ε₂ under 2, or under 5 if that zero is sharp. The strongest peak of energy loss can lie far higher. Over 8 eV ε₁ often grazes zero, so the plasmon can be many eV wide, and another zero could have counted. Its energy hasn't been tested against measurement."], "values": {"unscreened_plasma_energy_of_free_electrons_eV": 3.9, "least_unscreened_plasma_energy_over_polarisations_eV": 3.55, "polarisation_of_plasmon_and_onset": "across c", "lowest_plasmon_eV": 13.89, "interband_onset_eV": null, "reflectance_percent": {"450 nm": 52, "550 nm": 52, "633 nm": 49, "650 nm": 49}, "permittivity_at_633_nm": {"ε1": 7.3, "ε2": 20}, "dip_in_reflectance": {"wavelength_nm": 630, "reflectance_percent": 49}, "interband_ε2": {"0.5 eV": 35, "0.75 eV": 31, "1 eV": 27, "1.25 eV": 23, "1.5 eV": 22, "2 eV": 20, "3 eV": 14, "5 eV": 9.6}, "colour_CIELAB": {"L*": 77, "a*": -4, "b*": 0, "C*": 4}, "sunlight_absorbed_by_an_opaque_piece_percent": 46, "daylight_through_a_10_nm_film_percent": 20, "width_of_hyperbolic_range_eV": 0.0, "absorption_of_a_small_sphere_in_water_um2_per_um3": {"400 to 700 nm": 13, "700 to 1350 nm": 5.4}, "mean_interband_ε2_from_800_to_2500_nm": 27}, "structure": {"cell": {"a": 4.279, "c": 6.064}, "sites": [["Sc", "1a", 0, 0, 0], ["Rh", "4i", 0, 0.5, 0.2611], ["Cu", "1d", 0.5, 0.5, 0.5], ["Ga", "1b", 0, 0, 0.5], ["Ga", "1c", 0.5, 0.5, 0]], "relaxed_in": "r²SCAN", "starting_structure": "a calculated one from the Open Quantum Materials Database"}, "ground_state": {"method": "r²SCAN", "program": "dft", "energy_above_hull_meV_per_atom": 0, "magnetic_order": "none"}, "notes_on_the_results": {"notes": ["The free electrons' plasma energy is 3.90 eV (4.1 across c and 3.6 along c). The plasmon is given for light polarised across c, where the crystal conducts best. That polarisation's ε₁ first rises through zero at 1.02 eV, but with an ε₂ of 27 that is too damped to count as a plasmon. The lowest zero that is sharp, or has little loss, is the plasmon at 13.89 eV.", "For light polarised across c, the ε₂ of the transitions between bands is already over 1 at 0.3 eV, the lowest energy that is looked at, so no onset is given. A clear window, in which it stays under 1 just above the plasmon, is looked for only where the plasmon lies under 5 eV.", "The absorption of a small sphere of it in water has no strong, clear peak between 0.5 and 5 eV, but rises to 54 μm² per μm³ by 5 eV. The sphere's plasmon needs ε₁ near −3.5 and a small ε₂.", "From 2.83 eV to 4.21 eV, ε₁ is negative for one polarisation and positive for another, and that is the widest of several such stretches. But to count as hyperbolic it has to be larger in size than ε₂ in both, and no such range is 0.05 eV wide. Within that stretch it comes nearest at 2.96 eV, where ε is 2.3 + 12i across c and −3.2 + 17i along c."]}, "run_times": {"this_property": ["r²SCAN single point with independent-particle optics (8 atoms, 490 k-points, 245-point k-mesh for the optics, 123 bands, k·p interpolation between the k-points): 67 s on 4 vCPUs (AMD EPYC)."]}}